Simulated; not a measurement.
{"formula": "Cs3Be2Cl8", "space_group": "R-3m", "property": "magnetic ground state among collinear orders", "method": {"name": "r²SCAN+rVV10", "program": "dft", "known_error": "On oxides and halides that come out as metals without a U in our tests, it told rightly whether a magnet has a net moment or is an antiferromagnet in 25 of 44, and gave moments to 32 of 38 that have no magnetic order. Its competing phases and elements may have used any of our builds. Put on one zero, their energies agreed within 0.13 meV per atom in nine of ten, but about one magnetic run in fifty ended in another state."}, "notes": ["The moments are spins alone, and a site's is that within a sphere whose radius is about 0.4 of its atom's shortest bond.", "A label such as Cl1 counts that element's sites, in the structure's order.", "Without a U, r²SCAN+rVV10 can turn an insulating oxide or halide with moments into a metal.", "r²SCAN+rVV10 can give a metal moments that are too large, or that the real one lacks, and can choose the wrong order."], "caution": "Some of these results are doubtful; see the notes after them.", "values": {"magnetic_order": "ferromagnetic", "kind_of_order_is_decided_in_this_method": false, "net_moment_μB_per_formula_unit": 1.0, "magnetisation_T": 0.031, "site_moments_μB": {"Cl1": 0.13, "Cl2": 0.06}, "spin_polarisation_at_fermi_level_percent": -94, "whole_band_gap_of_the_insulating_spin_eV": 6.64, "list_of_orders": [{"order": "parallel spins", "energy_meV_per_magnetic_atom": 0}, {"order": "no moments", "energy_meV_per_magnetic_atom": 18.7}]}, "structure": {"cell": {"a": 6.96, "c": 27.184}, "sites": [["Cs", "3a", 0, 0, 0], ["Cs", "6c", 0, 0, 0.209], ["Be", "6c", 0, 0, 0.4127], ["Cl", "6c", 0, 0, 0.3379], ["Cl", "18h", 0.1583, 0.8417, 0.5635]], "relaxed_in": "r²SCAN+rVV10", "starting_structure": "a calculated one from the Alexandria database"}, "ground_state": {"method": "r²SCAN+rVV10", "program": "dft", "energy_above_hull_meV_per_atom": 77}, "notes_on_the_results": {"notes": ["A rougher run with slight opposed spins ended close enough in energy to parallel spins that those may not be the lowest, so the kind of order isn't decided.", "By their coarse meshes of k-points, the list's energies can be several meV off.", "The polarisation is averaged over about 0.1 eV, and is negative since it favours the minority spin.", "This is the lowest state found from seven collinear starts. The list's distances and energies, per magnetic atom, are from rougher runs with fewer k-points, on the structure relaxed from parallel spins. With the full k-points, and relaxed only where that promised a gain, the best other state lies 18.9 meV per magnetic atom higher. One rougher run, whose opposed spins are slight within the atomic spheres, ended 8.2 meV per magnetic atom above parallel spins, and isn't counted among the other states. So parallel spins may lead by less or not at all. The atoms that count as magnetic here are 1/4 of the Cl.", "It is a half-metal, with its gap in the majority spin. The polarisation's average reaches an edge of that gap, so the polarisation isn't a half-metal's 100% in the other spin, and the crystal may only be near one."]}}